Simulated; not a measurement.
{"property": "core-level binding energies and their shifts (XPS)", "surface": "bare monoclinic ZrO₂(-111)", "species": "SiF4 (silicon tetrafluoride), after a reaction on the surface. It is split into F3Si (bonded to the surface's O and Zr) and F (bonded to the surface's Zr). Within the adsorbate 1 Si–F bond opened.", "structure_from": "r²SCAN+rVV10 in our DFT code relaxed it, after a search with a learned potential. That search was for the whole adsorbate and met this product on the way, so other products may lie lower, and the barrier to it wasn't calculated. In that functional it lies at -2.36 eV from the clean slab and the free adsorbate.", "series": ["Core levels of the products of the adsorption of the compounds SiX4 on bare monoclinic ZrO₂(-111), changing the ligands", "Core levels of the products of the adsorption of the compounds MF4 on bare monoclinic ZrO₂(-111), changing the central atom M", "Core levels of the products of the adsorption of SiF4 on bare oxides, changing the oxide", "Core levels of the products of the adsorption of SiF4 on monoclinic ZrO₂(-111), changing how the surface is ended"], "slab": "The slab was cut from the bulk crystal, with 3 trilayers, of which the lowest is held. Its back is bare and relaxed. Here its cell has 72 O, 36 Zr, Si and 4 F in all, on 1.33 nm², which makes 0.75 of the added species per nm².", "definition": "A binding energy is the energy that takes one electron out of that atom's core shell, with the other electrons relaxed and the nuclei held, as in the main line of an X-ray photoelectron spectrum (XPS). It counts from the clean face's vacuum level, with the substrate's own lines held where they are on the clean face, as spectra are aligned in practice. A measured spectrum counts from the sample's Fermi level, and so lies several eV lower, so it's the distances between the lines here, the substrate's included, that compare with one. A shift is this line less the other, so that a positive one is a higher binding energy. Its initial-state part is the change in the depth of the shell's Kohn–Sham level without a hole, and its final-state part is the rest, which is negative where the hole is better screened. Satellites, multiplets and vibrations are left out.", "method": "Plane-wave PAW DFT in VASP 6.6.1, in r²SCAN, HSE06 and PBEsol, all on that one structure, with a cutoff of 450 eV, real-space projectors, Gaussian smearing of 0.05 eV, the Γ point, and the Coulomb kernel cut off across the vacuum. The PAW files are O, Zr_sv, Si_GW and F. Each energy is the difference of two self-consistent total energies, with and without the hole (ΔSCF). The hole is spherical and has no spin, and the rest of the core is frozen. The runs have no spin. The electron leaves the slab. Our own classical correction turns the thin slab, with a hole in every cell, into a thick solid with one hole. It treats the hole as a charge in a layered dielectric (after Komsa and Pasquarello, Phys. Rev. Lett. 110, 095505, 2013), whose permittivity is the slab's own answer to a field in r²SCAN. With a hole the bands' fillings are held, with few or no empty bands, so VASP's warnings of too few bands and of their order are expected. The energy is minimised until a step gains under 3 meV, or for at most 16 steps (twice, if those still gain over 30), in PBEsol from the ground state's orbitals, and then in each other functional from the last one's. That aims at the state which grows out of the ground state, though where the hole pulls an empty level down, electrons can drift into it. Charges are Bader's, from critic2, and count the hole's own. They're only a rough guide to a shift, since a hole makes its atom's basin swell, and the border between two atoms of one element moves easily. So a species' gain of Bader electrons overstates what the hole draws from the slab, most of all where its atom is bonded to the surface. A bond here is a distance within about 0.4 Å of the sum of two covalent radii.", "scale": "The calculation gives only differences, so each functional is made to match one measured line of each element, which no shift depends on: Si 2p3/2 at 107.1 eV in SiH4 gas (our estimate from the 107.3 eV that Ozaki et al., 2016 give for Si 2p, which we take for the doublet's centre); F 1s at 694.31 eV in HF gas (as given by Beach, 1985); Zr 3d5/2 at 178.8 eV from the Fermi level in zirconium (as given by the X-Ray Data Booklet), with HSE06 made to match r²SCAN on ZrCl4 gas instead; O 1s at 539.9 eV in H2O gas (as given by Ozaki et al., 2016). ", "known_errors": "Our lab check was on OH, water and small molecules on oxides, half of them on TiO₂. r²SCAN missed 14 measured shifts between two lines of one element in one sample by 0.30 eV on average, or 11% of their mean size (HSE06 by 0.31 eV and PBEsol by 0.29 eV), and by 1.1 at most, and had the right sign in 14 of the 14 of 0.2 eV or more. It missed 4 distances between lines of unlike elements by 0.34 eV on average, or 0.16% (HSE06 by 0.26 eV and PBEsol by 0.53 eV), and by 0.5 at most. That met our own marks. It had no case like this one, with such a species on this sort of substrate, so these values' errors may be larger. A transition metal's own line in a compound is less sure: r²SCAN missed 6 measured shifts of Ti, Cr, Fe and Co between gases by 0.45 eV on average, or 18% (HSE06 by 0.30 eV). The scale of Zr is set in a metallic crystal, and carries over to other materials less well. On such scales r²SCAN's binding energies of gases were off from measurements by -0.1 to +0.1 eV for Sn, -1.2 to -0.3 eV for Ti, -1.1 to -0.3 eV for Cr, +0.3 to +0.4 eV for Fe and +0.2 to +0.9 eV for Co (at most 0.3%), and no other element was tested. A distance between such a line and another element's has that error too, and shifts between like compounds should be surer. On the molecules by which we chose the PAW files, r²SCAN's shifts differed on average from those of all-electron PySCF, whose whole core relaxes, by 0.18 eV for Si (7%; 6 molecules; 0.11 eV in the final-state part alone), 0.03 eV for F (3%; 8 molecules; 0.01 eV in the final-state part alone), 0.05 eV for Zr (2%; 4 molecules; 0.05 eV in the final-state part alone) and 0.03 eV for O (2%; 8 molecules; 0.05 eV in the final-state part alone). In tests on a few insulators and semiconductors, a line moved by 0.03 eV on average and 0.16 at most with the holes twice as far apart, at the same coverage (21 holes, in PBEsol); by 0.03 eV on average and 0.10 at most with a thicker slab (9 holes, in PBEsol); by 0.01 eV on average and 0.08 at most with a finer k-mesh (15 holes, in PBEsol); by 0.03 eV on average and 0.13 at most with a cutoff of 600 eV and exact projectors (9 holes, in r²SCAN). Between our thin slabs of one compound, the distance of the substrate's own lines from each other varies by up to about 0.4 eV (0.7 in SrTiO₃). No shift of a surface species from a free molecule was checked against measurements, and such a one also has the error of the face's vacuum level. The lines are for this coverage, and include the field of the species in the other cells. In three PBEsol tests outside metals, a quarter of the coverage moved a line by 0.14 to 0.37 eV, or 14 to 27% of the species' change to the vacuum level. A line also depends on its structure: bonds 0.02 Å shorter moved one molecule's Hf 4f by 0.22 eV.", "substrate": {"about": "Its own lines are of a hole on one atom near the clean slab's middle, which is only 4 Å under its outermost atoms, moved by their initial-state shifts to the mean of that element's atoms there.", "binding_energy_eV": {"Zr 3d5/2": {"r²SCAN": 186.73, "HSE06": 186.76, "PBEsol": 186.43}, "O 1s": {"r²SCAN": 535.15, "HSE06": 535.18, "PBEsol": 535.34}}, "standard_deviation_of_those_atoms'_levels_in_r²SCAN_eV": {"Zr": 0.09, "O": 0.29}, "electronic_permittivity_in_the_slab's_middle_in_r²SCAN": 4.9, "change_of_the_vacuum_level_from_the_clean_face's_in_r²SCAN_eV": 0.25}, "lines": [{"line": "Si 2p3/2", "atom": "Si1", "which_is": "Si in F3Si, bonded to 3 F, and to O of the surface", "atoms_like_it_with_itself": 1, "bond_lengths_ang": {"F": [1.56, 1.58, 1.61], "surface O": [1.59]}, "height_over_the_clean_face's_outermost_heavy_atom_ang": 1.4, "binding_energy_eV": {"r²SCAN": 109.47, "HSE06": 109.59, "PBEsol": 109.16}, "shifts": [{"from": "free SiF4's Si bonded to 4 F", "eV": {"r²SCAN": -2.4, "HSE06": -2.38, "PBEsol": -2.43}, "initial-state_part_in_r²SCAN_eV": -0.54, "final-state_part_in_r²SCAN_eV": -1.86}], "in_r²SCAN": {"bader_charge_without_and_with_the_hole_e": [3.25, 3.55], "species'_gain_of_bader_electrons_with_the_hole": 0.34, "correction_for_the_hole's_images_already_included_eV": 2.54}}, {"line": "F 1s", "atom": "F2", "which_is": "F, bonded to 2 Zr of the surface", "atoms_like_it_with_itself": 1, "bond_lengths_ang": {"surface Zr": [2.08, 2.65]}, "height_over_the_clean_face's_outermost_heavy_atom_ang": 0.2, "binding_energy_eV": {"r²SCAN": 689.13, "HSE06": 689.05, "PBEsol": 689.14}, "shifts": [{"from": "free SiF4's F bonded to Si", "eV": {"r²SCAN": -5.44, "HSE06": -5.5, "PBEsol": -5.39}, "initial-state_part_in_r²SCAN_eV": -2.37, "final-state_part_in_r²SCAN_eV": -3.07}], "in_r²SCAN": {"bader_charge_without_and_with_the_hole_e": [-0.78, -0.03], "species'_gain_of_bader_electrons_with_the_hole": 0.23, "correction_for_the_hole's_images_already_included_eV": 2.27}}, {"line": "F 1s", "atom": "F3", "which_is": "F in F3Si, bonded to Si, and to Zr of the surface", "atoms_like_it_with_itself": 1, "bond_lengths_ang": {"Si": [1.61], "surface Zr": [2.46]}, "height_over_the_clean_face's_outermost_heavy_atom_ang": 1.0, "binding_energy_eV": {"r²SCAN": 692.87, "HSE06": 692.85, "PBEsol": 692.73}, "shifts": [{"from": "free SiF4's F bonded to Si", "eV": {"r²SCAN": -1.7, "HSE06": -1.71, "PBEsol": -1.8}, "initial-state_part_in_r²SCAN_eV": 0.24, "final-state_part_in_r²SCAN_eV": -1.94}], "in_r²SCAN": {"bader_charge_without_and_with_the_hole_e": [-0.84, -0.04], "species'_gain_of_bader_electrons_with_the_hole": 0.17, "correction_for_the_hole's_images_already_included_eV": 2.48}}, {"line": "F 1s", "atom": "F4", "which_is": "F in F3Si, bonded to Si", "atoms_like_it_with_itself": 2, "bond_lengths_ang": {"Si": [1.56]}, "height_over_the_clean_face's_outermost_heavy_atom_ang": 2.5, "binding_energy_eV": {"r²SCAN": 692.56, "HSE06": 692.55, "PBEsol": 692.49}, "shifts": [{"from": "free SiF4's F bonded to Si", "eV": {"r²SCAN": -2.01, "HSE06": -2.0, "PBEsol": -2.04}, "initial-state_part_in_r²SCAN_eV": -0.63, "final-state_part_in_r²SCAN_eV": -1.38}], "in_r²SCAN": {"bader_charge_without_and_with_the_hole_e": [-0.82, 0.01], "species'_gain_of_bader_electrons_with_the_hole": 0.16, "range_of_the_like_atoms'_initial-state_shifts_from_this_one_eV": [0.0, 0.12], "correction_for_the_hole's_images_already_included_eV": 2.71}}, {"line": "Zr 3d5/2", "atom": "Zr5", "which_is": "surface Zr bonded to 7 O, and to F of the species", "atoms_like_it_with_itself": 1, "bond_lengths_ang": {"O": "2.04 to 2.30", "species F": [2.65]}, "height_over_the_clean_face's_outermost_heavy_atom_ang": -1.6, "binding_energy_eV": {"r²SCAN": 186.99, "HSE06": 187.04, "PBEsol": 186.67}, "shifts": [{"from": "the substrate's own line", "eV": {"r²SCAN": 0.26, "HSE06": 0.27, "PBEsol": 0.24}, "initial-state_part_in_r²SCAN_eV": 0.18, "final-state_part_in_r²SCAN_eV": 0.08}], "in_r²SCAN": {"bader_charge_without_and_with_the_hole_e": [2.66, 2.71], "correction_for_the_hole's_images_already_included_eV": 2.11}}, {"line": "O 1s", "atom": "O6", "which_is": "surface O bonded to 2 Zr, and to Si of the species", "atoms_like_it_with_itself": 1, "bond_lengths_ang": {"Zr": [2.24, 2.28], "species Si": [1.59]}, "height_over_the_clean_face's_outermost_heavy_atom_ang": 0.1, "binding_energy_eV": {"r²SCAN": 537.04, "HSE06": 537.09, "PBEsol": 537.07}, "shifts": [{"from": "the substrate's own line", "eV": {"r²SCAN": 1.89, "HSE06": 1.91, "PBEsol": 1.74}, "initial-state_part_in_r²SCAN_eV": 0.77, "final-state_part_in_r²SCAN_eV": 1.12}], "in_r²SCAN": {"bader_charge_without_and_with_the_hole_e": [-1.52, -0.87], "correction_for_the_hole's_images_already_included_eV": 2.34}}, {"line": "Zr 3d5/2", "atom": "Zr7", "which_is": "surface Zr bonded to 6 O, and to F of the species", "atoms_like_it_with_itself": 2, "bond_lengths_ang": {"O": [2.04, 2.16, 2.16, 2.2, 2.22, 2.26], "species F": [2.08]}, "height_over_the_clean_face's_outermost_heavy_atom_ang": -1.3, "binding_energy_eV": {"r²SCAN": 186.86, "HSE06": 186.9, "PBEsol": 186.55}, "shifts": [{"from": "the substrate's own line", "eV": {"r²SCAN": 0.13, "HSE06": 0.14, "PBEsol": 0.12}, "initial-state_part_in_r²SCAN_eV": -0.01, "final-state_part_in_r²SCAN_eV": 0.14}], "in_r²SCAN": {"bader_charge_without_and_with_the_hole_e": [2.67, 2.73], "range_of_the_like_atoms'_initial-state_shifts_from_this_one_eV": [0.0, 0.19], "correction_for_the_hole's_images_already_included_eV": 2.11}}], "agreement_of_the_functionals": {"shifts_whose_sign_they_agree_on": 7, "shifts_whose_sign_they_disagree_on": 0, "their_mean_span": "0.08 eV, or 4% of the shifts' mean size"}, "clean_face's_top_atoms'_binding_energies_in_r²SCAN_eV": ["O bonded to 2 Zr, 0.0 Å deep: 534.21", "Zr bonded to 6 O, 1.4 Å deep: 186.75", "O bonded to 3 Zr, 0.4 Å deep: 534.88", "Zr bonded to 7 O, 1.4 Å deep: 186.50", "O bonded to 4 Zr, 2.1 Å deep: 535.05", "O bonded to 3 Zr, 0.9 Å deep: 534.73", "O bonded to 3 Zr, 2.5 Å deep: 534.99"], "structure": {"about": "In Å, with z along the outward normal. The atoms with lines are numbered, and the rest of the species and the slab's nearest atoms follow.", "cell_ang": [[11.97, 0.0, 0.0], [-4.981, 11.115, 0.0], [0.0, 0.0, 22.0]], "atoms": ["Si1 0.00 0.00 0.00", "F2 1.93 -1.81 -1.19", "F3 -0.68 -1.41 -0.38", "F4 1.12 -0.31 1.04", "Zr5 1.75 0.15 -2.97", "O6 0.48 0.85 -1.27", "Zr7 1.59 -3.13 -2.76", "F -1.12 0.81 0.76", "O 0.31 -1.30 -3.09", "O -0.34 -3.66 -2.31", "O 3.55 0.21 -1.91", "O 2.85 -1.61 -3.62", "O 1.99 -5.18 -3.33", "O 1.99 0.31 -5.14", "O 3.60 -3.68 -2.07", "O 1.19 -3.29 -4.93", "O 2.65 2.16 -3.35", "Zr -1.08 2.05 -2.41", "O 0.02 1.35 -3.88", "Zr -1.59 -1.94 -2.59", "O -2.19 0.20 -1.97", "O 0.35 3.61 -2.22", "Zr 4.67 -1.74 -2.26", "O -2.80 -3.53 -1.89", "Zr 2.48 -1.70 -5.72", "Zr 4.73 1.76 -2.58", "Zr 2.31 -5.13 -5.44", "Zr 3.00 2.27 -5.47", "Zr -0.09 0.72 -5.91", "O 3.63 -3.56 -5.62", "Zr 4.07 -5.66 -2.57"]}, "run_times": ["the ground state of a slab in VASP, in PBEsol and then r²SCAN and then HSE06, with its answer to a field (113 atoms): 3,108 s on 16 vCPUs (AMD EPYC).", "a core hole of a slab in VASP, in PBEsol and then r²SCAN and then HSE06, 7 runs (113 atoms): 1,238 to 2,466 s each on 16 vCPUs (AMD EPYC, Intel Xeon)."]}